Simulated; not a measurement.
{"formula": "Ag3NSeO3", "space_group": "R3c", "property": "Pockels effect", "method": {"name": "r²SCAN perturbation theory for χ⁽²⁾, the Raman tensors, the Born charges and the vibrations at Γ, in a clamped cell at 0 K and at low optical frequency", "program": "The DFT code, with our own scripts for combining those by Veithen, Gonze and Ghosez's formula", "known_error": "In our tests on three crystals whose gaps in r²SCAN are under 1.5 eV, CdSe's r was 0.9 times the measured one, GaAs's 1.4 times, and CuCl's had the wrong sign."}, "notes": ["r is in Voigt's notation, with x along a and z along c. Symmetry gives the entries that aren't listed, and all change sign in the inverted crystal.", "Each largest value is over all polarisations of the light and directions of the field. The field's sense, which isn't given, is the one that makes r positive, and its parts' signs follow that.", "A field E changes the refractive index n by −n³rE/2.", "The remaining notes are on the crystal's structure and ground state.", "r²SCAN puts Cu's and Ag's filled d levels too high, so such a compound's gap is typically 0.8 to 1.5 eV too narrow, and can close."], "structure": {"cell": {"a": 8.462, "c": 11.555}, "sites": [["Ag", "18b", 0.0609, 0.2614, 0], ["N", "6a", 0, 0, 0.068], ["Se", "6a", 0, 0, 0.2174], ["O", "18b", 0.0733, 0.2086, 0.2726]], "relaxed_in": "r²SCAN", "starting_structure": "a measured one from the Crystallography Open Database"}, "values": {"largest_r_pm_per_V": 4.37, "largest_n3r_pm_per_V": 51.8, "largest_n3r_over_the_permittivity_along_the_field_pm_per_V": 4.86, "of_the_largest_r": {"light_polarised": "along c", "field": "along c", "electrons_part_pm_per_V": 0.46, "ions_part_pm_per_V": 3.91, "clamped_permittivity_along_the_field": 10.6, "vibrations_that_give_most": [{"frequency_cm-1": 147, "part_pm_per_V": 2.24, "kinetic_energy": "57% on O, 30% on Ag and 11% on Se"}, {"frequency_cm-1": 734, "part_pm_per_V": -1.01, "kinetic_energy": "88% on N and 12% on Se"}, {"frequency_cm-1": 80, "part_pm_per_V": 0.96, "kinetic_energy": "70% on Ag, 16% on Se and 11% on O"}]}, "r_pm_per_V": {"r33": 4.37, "r13": -1.52, "r22": -1.25, "r51": 0.52}, "electrons_parts_pm_per_V": {"r33": 0.46, "r13": 0.9, "r22": -2.2, "r51": 0.88}, "ions_parts_pm_per_V": {"r33": 3.91, "r13": -2.42, "r22": 0.95, "r51": -0.36}, "refractive_indices_for_light_polarised": {"across c": 2.256, "along c": 2.28}}, "ground_state": {"method": "r²SCAN", "program": "dft", "energy_above_hull_meV_per_atom": 327, "magnetic_order": "none"}, "notes_on_the_results": {"notes": ["The electrons' response keeps r²SCAN's own gap, which is about 0.9 eV on its k-mesh, though a mesh can miss the band edges. The cell is clamped, as above its acoustic resonances, so the part that a piezoelectric strain adds is left out.", "The product n³r is largest for about the same light and field as r.", "The ratio of n³r to the clamped permittivity along the field is largest for about the same light and field as r."]}, "run_times": {"this_property": ["r²SCAN DFPT Raman tensors and χ⁽²⁾ with their ground state (16 atoms, 4×4×4 k-mesh, 6×6×6 k-mesh for the density and further k-points of its own for the field's response): 4.6 min on 16 vCPUs (AMD EPYC).", "r²SCAN DFPT Γ-point phonons, permittivity and Born charges with their ground state (16 atoms, 108 k-points, further k-points of its own for the field's response): 1.9 min on 16 vCPUs (AMD EPYC).", "Together these used 1.7 vCPU-hours."]}}